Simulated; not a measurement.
{"formula": "ZnGeP2", "space_group": "I-42d", "property": "point defect", "of": {"defect": "Ge on Zn's site"}, "method": {"name": "r²SCAN supercell at one k-point, searched from several starting structures in PBEsol, corrected for its size, and set against HSE06's band edges", "program": "VASP 6.6.1, with our DFT code for the band edges and the permittivity, and pydefect 0.10.1 for the correction", "known_error": "This sort of defect wasn't checked systematically, but donors' levels deeper than 0.1 eV were 0.4 eV from measured ones on average, and anion vacancies' 0.6 eV; formation energies were 0.5 eV off for Schottky and Frenkel pairs, nearly all in halides, and a like calculation of neutral oxygen vacancies was 0.8 eV off."}, "notes": ["Charges from +2 to −4 were calculated, in a supercell of 48 atoms whose images lie 10.1 Å apart. There, at one mean-value k-point, away from Γ, VASP relaxed 23 defect structures with PBEsol, and then, with r²SCAN, the best at each charge that the defect held. A relaxation stops, often at its first step in the second functional, once it is predicted to gain under 4 meV more in the first or 8 meV in the second, and that gain is counted. One that runs out of steps may have up to 50 meV left. The size correction (after Kumagai and Oba) uses a static permittivity of 12.1 to 12.4 by axis.", "The remaining notes are on the crystal's structure and ground state.", "The gap in r²SCAN is typically 20 to 30% too narrow, by our tests."], "caution": "Some of these results are doubtful; see the notes after them.", "values": {"host_band_gap_eV": 1.89, "stable_charges": [2, 1, 0], "transition_levels": [{"charges": "+2/+1", "above_valence_band_eV": 1.09, "below_conduction_band_eV": 0.8}, {"charges": "+1/0", "above_valence_band_eV": 1.38, "below_conduction_band_eV": 0.51}], "formation_energy_with_fermi_level_at_valence_band_top_eV": {"+2": -0.73, "+1": 0.35, "0": 1.73, "-1": 3.86, "-2": 5.8, "-3": 8.27}, "formation_energy_with_fermi_level_in_mid_gap_eV": 1.15, "growth_for_these_energies": {"favours_the_defect": "most", "chemical_potentials_from_elements_at_0_K_eV": {"Ge": 0.0, "Zn": -1.06}, "in_equilibrium_with": ["solid GeP from the Materials Project"]}, "opposite_growth": {"chemical_potentials_from_elements_at_0_K_eV": {"Ge": -0.17, "Zn": -0.2}, "in_equilibrium_with": ["solid ZnP₂ from the Materials Project", "solid Zn₃P₂ from the Materials Project"], "adds_to_formation_energy_eV": 1.03}, "unpaired_electrons": {"+2": 0, "+1": 1, "0": 0}, "capture_of_a_carrier": {"charge_before": 1, "captures": "hole", "zero_phonon_line_eV": 1.09, "relaxation_energy_eV": 0.28, "mean_phonon_energy_meV": 34, "huang_rhys_factor": 8.1, "classical_barrier_to_nonradiative_capture_eV": 0.6, "emission_peak_if_radiative_eV": 0.81, "emission_width_at_300_K_eV": 0.3}}, "structure": {"cell": {"a": 5.447, "c": 10.73}, "sites": [["Zn", "4a", 0, 0, 0], ["Ge", "4b", 0, 0, 0.5], ["P", "8d", 0.2542, 0.25, 0.125]], "relaxed_in": "r²SCAN", "starting_structure": "a measured one from the Crystallography Open Database"}, "ground_state": {"method": "r²SCAN", "program": "our DFT code", "energy_above_hull_meV_per_atom": 0, "magnetic_order": "none"}, "notes_on_the_results": {"notes": ["Aligned by the mean electrostatic potential, HSE06's valence-band top lies 0.29 eV below r²SCAN's, and its conduction-band bottom 0.16 eV above r²SCAN's, whose gap is 1.45 eV with the supercell's settings. Unless it is said below, a deep level stays put while those edges move, so its depth changes by that edge's shift.", "No negative state was found to be stable in the gap (though the crossing (0/−1) lies only 0.24 eV inside the conduction band).", "At a charge of +2, it has 4 P at 2.36 Å, where Zn had 4 P at 2.36 Å. At a charge of +1, with one unpaired electron and 60% of the atoms' spin on one Ge and two P, it has 4 P at 2.42 Å, where Zn had 4 P at 2.36 Å. At a charge of 0, it has 4 P at 2.45 to 2.50 Å, where Zn had 4 P at 2.36 Å, and lies 0.3 Å off the site.", "At a charge of −2 it or the atoms near it can rearrange, but the best such structure that was found misses being stable by 0.29 eV where it comes nearest: it has 3 P at 2.45 to 2.72 Å and 1 Ge at 2.84 Å, where Zn had 4 P at 2.36 Å, and lies 0.7 Å off the site, and one P atom has moved 1.4 Å away from the defect's site.", "At a charge of +1 the defect can capture a hole from the valence-band top, which frees 1.09 eV. The atoms then move, by 2.2 amu^½ Å in mass-weighted distance, and give 0.28 eV to phonons, so the emission peaks at 0.81 eV. Of that relaxation, 0.02 eV is the correction for the cell's size, mostly for the ions' polarisation beyond it. The motion and its forces are only those within the cell. By the forces that set off that motion, the phonons' mean energy is 34 meV, and so the Huang–Rhys factor is 8.1. That makes the band 0.23 eV wide at half its height in the cold, and 0.30 eV at 300 K. The two states' parabolas cross 0.60 eV up, which is the classical barrier to capture without light. Any error in HSE06's gap passes into these energies. Stiff modes rule the phonons' mean energy, so the Huang–Rhys factor is a lower bound. In our tests in GaN, this method's emission peaks were 0.15 to 0.9 eV too low.", "These numbers aren't settled, and are only for information. With the Fermi level at the valence-band top, the formation energy came out at 10.65 eV at a charge of −4.", "With the Fermi level less than 0.37 eV above the valence-band top its energy is below zero, so it would form until it had pushed the Fermi level back.", "At a charge of −1, where it isn't stable, the last carriers may be the band's own, which only so small a cell holds near the defect. Only the nearest neighbours are listed, so longer bonds may be left out.", "The remaining notes are on the crystal's structure and ground state.", "Learned potentials relaxed some other structures of this formula and put them higher, and DFT didn't calculate them, so one may still be lower."]}, "run_times": {"this_property": ["Our DFT code, r²SCAN single point (8 atoms, 75 k-points): 3 s on 4 vCPUs (AMD EPYC).", "Our DFT code, HSE06 single point with band energies (8 atoms, 5×5×5 k-mesh, bands at 3 k-points): 34 s on 16 vCPUs (AMD EPYC).", "Our DFT code, r²SCAN single point with band energies (8 atoms, 147 k-points, bands at 4 k-points): 4 s on 4 vCPUs (AMD EPYC).", "Our DFT code, r²SCAN DFPT Γ-point phonons, permittivity and Born charges with their ground state (8 atoms, 5×5×5 k-mesh, 6×6×6 k-mesh for the field's response in a reduced basis): 2.2 min on 16 vCPUs (Intel Xeon).", "pydefect, finite-size charge corrections, 27 runs: 2 to 3 s each on 4 vCPUs, summing to 55 s.", "Its runs, timed or not, include those on the perfect crystal, and any on an element, but not those behind its hull of competing phases."]}}